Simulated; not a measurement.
{"material": "amorphous Si₆₅Sr₂₁Al₁₄ oxynitride with 40% N", "nominal_atomic_percent": {"Al": 5.75, "N": 23.56, "O": 35.34, "Si": 26.71, "Sr": 8.63}, "how_its_cells_were_made": "The learned potential PET-MAD-S 1.6 cooled 6 melts of about 101 atoms (starting temperature 3800 to 4400 K) at 83 to 98 K/ps, with its pressure corrected to DFT's, to 45% of their starting temperature, and then to 300 K in a few ps. VASP, in r²SCAN+rVV10 without spin, then relaxed each glass's atoms and volume at 0 K. Springs kept the hot anions from pairing. So fast a quench leaves more disorder than a real glass has, and the composition may really crystallise or unmix.", "cell": "Number 6 of 6. One cell's values scatter about the glass's.", "atoms_in_the_cell": {"Al": 6, "N": 24, "O": 35, "Si": 27, "Sr": 8}, "structure": {"method": "A learned potential's quench, last relaxed in r²SCAN+rVV10 by our DFT code.", "cubic_cell_side_angstrom": 10.91, "positions_angstrom": {"Al": [[7.73, 8.96, 0.95], [6.44, 0.63, 0.99], [1.4, 7.89, 9.59], [1.54, 0.85, 1.6], [0.68, 4.14, 3.7], [3.7, 6.28, 10.41]], "N": [[4.19, 2.15, 5.1], [3.06, 1.12, 2.67], [9.96, 0.91, 5.36], [7.99, 4.44, 0.92], [5.57, 10.83, 6.4], [9.15, 3.11, 6.85], [3.78, 6.95, 2.24], [1.39, 8.3, 2.48], [5.16, 8.4, 9.21], [6.66, 3.49, 3.29], [10.2, 9.8, 3.6], [10.22, 3.9, 2.47], [8.54, 1.48, 3.03], [5.45, 6.53, 0.14], [1.58, 5.46, 2.77], [7.91, 7.83, 10.37], [9.51, 8.51, 1.42], [10.2, 6.05, 0.34], [6.0, 5.81, 2.88], [2.43, 8.59, 8.28], [0.08, 1.35, 2.58], [7.06, 1.85, 5.35], [5.87, 0.65, 2.76], [3.86, 4.02, 3.08]], "O": [[3.22, 4.92, 0.5], [1.71, 1.54, 10.83], [5.29, 4.94, 5.38], [6.49, 8.29, 2.01], [0.72, 10.24, 1.03], [4.43, 8.32, 6.54], [9.26, 2.19, 0.49], [1.05, 0.02, 8.13], [3.84, 10.82, 8.77], [10.58, 6.85, 4.09], [1.82, 7.04, 5.06], [6.53, 2.25, 0.25], [8.12, 3.22, 9.32], [7.71, 9.03, 6.51], [10.66, 2.27, 8.98], [1.34, 6.16, 9.4], [5.3, 2.55, 7.49], [1.76, 2.9, 4.31], [2.26, 2.97, 8.59], [0.74, 3.91, 10.65], [3.75, 9.66, 1.77], [4.2, 9.86, 4.24], [8.55, 5.9, 2.72], [3.83, 6.26, 8.54], [10.62, 7.24, 6.69], [8.22, 0.58, 7.34], [6.77, 6.22, 8.54], [0.47, 4.77, 5.47], [7.84, 10.62, 0.58], [6.65, 10.4, 8.76], [10.08, 4.86, 8.76], [2.63, 7.82, 0.04], [5.19, 10.89, 10.83], [2.84, 10.42, 6.37], [10.57, 8.3, 9.78]], "Si": [[0.35, 6.37, 5.55], [10.87, 9.27, 2.14], [6.38, 7.17, 9.79], [9.73, 2.32, 2.1], [9.92, 0.56, 3.71], [6.96, 1.81, 3.6], [0.18, 5.26, 10.01], [7.91, 3.03, 0.02], [9.48, 5.12, 1.58], [2.89, 8.29, 1.64], [3.26, 2.47, 3.75], [1.25, 6.94, 3.46], [5.47, 6.99, 1.79], [4.27, 10.83, 2.89], [5.32, 4.51, 3.83], [9.5, 3.34, 8.43], [3.98, 7.84, 8.07], [2.49, 10.26, 8.0], [7.05, 10.36, 7.16], [9.55, 7.6, 0.01], [8.63, 1.65, 6.14], [1.2, 2.64, 9.76], [5.44, 1.66, 6.09], [4.32, 9.83, 5.84], [7.27, 4.81, 2.42], [3.12, 5.27, 2.11], [5.21, 10.07, 9.45]], "Sr": [[0.82, 2.14, 6.5], [9.97, 0.04, 10.1], [8.73, 7.46, 7.97], [6.88, 4.31, 7.06], [0.43, 9.53, 5.84], [4.35, 2.22, 9.8], [3.36, 4.38, 6.6], [8.26, 8.08, 3.95]]}}, "density": {"method": "The volume that VASP's r²SCAN+rVV10 gave after the learned potential's quench.", "known_error": "It was 4% from the measured density (root mean square) in 45 oxide glasses and dense films.", "g_per_cm3": 3.22}, "thermal_conductivity": {"method": "Calculated by the harmonic theory of Allen and Feldman, in r²SCAN+rVV10 without spin, by our plane-wave PAW DFT code. That relaxed the cell's atoms again at its volume, to 0.003 eV/Å, and found its force constants by perturbation theory, at 500 eV and Γ. They were interpolated to 4×4×4 wavevectors, with the long-ranged forces of the Born charges. A mode's diffusivity sums its couplings to the others by the heat flux, and we gave that sum's delta function a Gaussian's standard deviation of 1.5 meV, which is four spacings of the lower half of the modes. The modes have Bose–Einstein statistics, and the structure is frozen at every temperature. Anharmonicity, the long free paths of sound waves, any electrons' heat and a film's interfaces are left out.", "known_error": "It usually reads low, and it failed its check on films. For about 55 bulk oxide glasses at room temperature, it gave a median 0.8 of the measured value, and 0.65 to 1.1 for eight in ten. About a quarter of those were measured as diffusivities, which we multiplied by our own heat capacities. For 19 oxide and nitride films the median was 0.8 too, but that range was 0.5 to 1.6, and it predicted the changes between one laboratory's films no better than assuming none. In–Zn and In–Ga–Zn oxides read 0.45 to 0.75, and no oxide of Hf or Zr could be checked. Other temperatures are nearly unchecked, and the cold values can be much lower still, as Si₃N₄'s was at 100 K.", "at_300_k_w_per_m_k": 0.842, "along_x_y_and_z_at_300_k_w_per_m_k": [0.955, 0.821, 0.75], "by_temperature_w_per_m_k": {"100 K": 0.373, "150 K": 0.547, "200 K": 0.675, "250 K": 0.77, "300 K": 0.842, "400 K": 0.94, "500 K": 1.0, "600 K": 1.04}}, "dielectric_response": {"method": "Perturbation theory in r²SCAN+rVV10 by our DFT code, on a shifted 2×2×2 mesh, with the ions' part from the harmonic modes at Γ. One soft mode can dominate that part in a cell.", "known_error": "These weren't themselves checked against measurements. In 356 oxide cells both constants were a median 2% above those of a method in VASP, whose static constant erred by about 25% against measured oxides. That one was 1.6 to 1.8 times too high for five of nine films with much La or Zr, and only 0.4 to 0.6 of the four highest measured constants, those of Nb₂O₅, SrTa₂O₆, LaLuO₃ and a bismuth borate.", "electronic_dielectric_constant": 3.09, "static_dielectric_constant": 8.68, "mean_born_charges_e": {"Al": 2.72, "N": -2.25, "O": -1.86, "Si": 3.06, "Sr": 2.52}}, "run_times": ["r²SCAN+rVV10 relaxation, perturbation theory with a field and Allen–Feldman sums in our DFT code (100 atoms): 466 s on 16 vCPUs (AMD EPYC)."]}